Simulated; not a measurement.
{"formula": "Ca2LuNbO6", "space_group": "P2_1/c", "property": "lattice thermal conductivity", "of": {"temperature_K": 300}, "method": {"name": "the phonons' Boltzmann equation with three-phonon, four-phonon and isotope scattering, and wave-like tunnelling between branches, on forces from r²SCAN", "program": "The DFT code, phono3py 4.13 and FourPhonon 1.3, with our own scripts for the force constants", "known_error": "In our test of r²SCAN near 300 K on 44 crystals that are bonded in three dimensions, it lay typically 13% above single crystals' measured values and 50% above polycrystals', and one in ten was off by a factor of 2."}, "notes": ["The crystal is taken as perfectly ordered, and any mixing of its elements on one kind of site, as in a solid solution, would usually lower the conductivity, and greatly if their masses differ widely.", "The conductivity is a mean over directions, for the perfect lattice as it is at 0 K, whether or not that survives to this temperature.", "The force constants were fitted to the forces in 70 randomly displaced supercells, with Born charges found by perturbation theory with r²SCAN.", "The strongest bonds set the cubic forces' share, which says little of a loosely held atom.", "The carriers' medians are weighted by the heat that each mode carries, and that of the free path needn't be the product of the other two. These medians follow whichever modes still carry the heat, so more scattering can raise them.", "Branches are counted from the lowest at each wavevector.", "The phonons' mesh has 315 wavevectors, and a listed mode's share of the heat is that of all its equivalent wavevectors together. The modes nearest Γ also stand for the longer waves that the mesh misses, so their shares, and those of the lowest frequencies, depend on the mesh.", "Tunnelling between branches is in the conductivity, and is left out of the shares of the heat and of the medians.", "An element's sites are numbered in the order in which the structure lists them.", "Wavevectors q are in the reciprocal axes of the conventional cell.", "The remaining notes are on the crystal's structure and ground state.", "In a wide-gap oxide of Ti, V, Nb, Ta, Mo or W, the gap in r²SCAN is typically 0 to 15% below the measured edge of absorption, by our tests."], "caution": "The crystal's structure or ground state is in some doubt; see the notes after the results.", "values": {"conductivity_W_per_m_K": 3.1, "conductivity_by_axis_W_per_m_K": {"a": 3.0, "b": 3.0, "c": 3.1}, "principal_conductivities_W_per_m_K": [3.0, 3.0, 3.4], "isotopically_pure_conductivity_W_per_m_K": 3.1, "conductivity_in_100_nm_grains_W_per_m_K": 2.4, "conductivity_by_axis_within_one_100_nm_grain_W_per_m_K": {"a": 2.4, "b": 2.3, "c": 2.4}, "frequency_below_which_heat_is_carried_in_100_nm_grains_cm-1": {"50%": 74, "90%": 260}, "percent_of_heat_by_the_lowest_three_branches_in_100_nm_grains": 63, "lattice_thermal_diffusivity_mm2_per_s": 1.2, "isochoric_heat_capacity_MJ_per_m3_K": 2.6, "heat_carriers": {"median_free_path_nm": 29, "median_speed_km_per_s": 3.2, "median_lifetime_ps": 6.3, "percent_of_heat_capacity_that_carries_half_the_heat": 0.42}, "frequency_below_which_heat_is_carried_cm-1": {"50%": 59, "90%": 218}, "percent_of_heat_by_frequency_cm-1": {"0 to 50": 30, "50 to 100": 45, "100 to 150": 10, "150 to 200": 4, "200 to 250": 3, "250 to 300": 2, "300 to 350": 1, "over 350": 4}, "percent_of_heat_by_branch": {"1": 24, "2": 23, "3": 25, "4": 2, "5": 2, "6": 1, "7 to 60": 22}, "modes_that_carry_the_most_heat": [{"branch": 3, "at": "q = (1/9, 0, 0)", "equivalent_wavevectors": 2, "frequency_cm-1": 52, "speed_km_per_s": 6.0, "lifetime_ps": 16, "percent_of_heat": 4.0}, {"branch": 3, "at": "q = (0, 1/7, 0)", "equivalent_wavevectors": 2, "frequency_cm-1": 57, "speed_km_per_s": 6.5, "lifetime_ps": 12, "percent_of_heat": 4.0}, {"branch": 3, "at": "q = (0, 0, 1/5)", "equivalent_wavevectors": 2, "frequency_cm-1": 58, "speed_km_per_s": 6.6, "lifetime_ps": 12, "percent_of_heat": 3.9}, {"branch": 1, "at": "q = (1/9, 0, 0)", "equivalent_wavevectors": 2, "frequency_cm-1": 30, "speed_km_per_s": 3.7, "lifetime_ps": 31, "percent_of_heat": 3.0}, {"branch": 3, "at": "q = (1/9, 0, −1/5)", "equivalent_wavevectors": 2, "frequency_cm-1": 50, "speed_km_per_s": 6.2, "lifetime_ps": 11, "percent_of_heat": 2.9}, {"branch": 2, "at": "q = (1/9, 0, −1/5)", "equivalent_wavevectors": 2, "frequency_cm-1": 30, "speed_km_per_s": 3.8, "lifetime_ps": 28, "percent_of_heat": 2.7}, {"branch": 1, "at": "q = (0, 1/7, 0)", "equivalent_wavevectors": 2, "frequency_cm-1": 31, "speed_km_per_s": 3.6, "lifetime_ps": 25, "percent_of_heat": 2.7}, {"branch": 3, "at": "q = (1/9, 1/7, −1/5)", "equivalent_wavevectors": 4, "frequency_cm-1": 74, "speed_km_per_s": 5.8, "lifetime_ps": 6.2, "percent_of_heat": 2.6}], "heat_capacity_weighted_anharmonic_linewidth_percent_of_frequency": 3.0, "cubic_forces_at_classical_thermal_displacements_percent_of_harmonic": 16, "four_phonon_percent_of_heat_carrying_phonons_scattering": 12, "tunnelling_percent_of_conductivity": 17}, "structure": {"cell": {"a": 5.552, "b": 5.766, "c": 9.719, "beta": 124.76}, "sites": [["Ca", "4e", 0.2623, 0.054, 0.7477], ["Lu", "2a", 0, 0, 0], ["Nb", "2d", 0.5, 0, 0.5], ["O", "4e", 0.1546, 0.0432, 0.2634], ["O", "4e", 0.2637, 0.6876, 0.0538], ["O", "4e", 0.3785, 0.213, 0.0617]], "relaxed_in": "r²SCAN", "starting_structure": "a calculated one from the Open Quantum Materials Database"}, "ground_state": {"method": "r²SCAN", "program": "dft", "energy_above_hull_meV_per_atom": 0, "magnetic_order": "none"}, "notes_on_the_results": {"notes": ["The direction of the lowest principal value lies along b.", "The conductivity would be 13% higher without four-phonon scattering, and unchanged in the relaxation-time approximation.", "Our own correction for the longest sound waves, which phono3py's mesh samples poorly, gives 16% of the conductivity.", "The grains' walls are taken to scatter every phonon. The conductivity in grains includes 0.52 W/(m K) of tunnelling, which was calculated again with the walls' scattering added to the modes' widths. The values by axis within one grain include tunnelling.", "Tunnelling isn't calculated again for the mean values without four-phonon scattering and with one isotope of each element, but is held at 0.52 W/(m K).", "By the fitted force constants, the lowest optical mode at Γ is 87 cm⁻¹, moving the atoms mostly along b, with 48% of its kinetic energy on Lu and 34% on O (20% on O2 and 13% on O3); and the lowest mode of the waves that double the cell, at q = (0, 0, 1/2), is 65 cm⁻¹, moving the atoms mostly along a, with 51% of its kinetic energy on Lu, 18% on O, 16% on Nb and 15% on Ca. A mode can be low because its atoms are heavy, so these shares needn't show which atom is held most loosely.", "A separate calculation of its harmonic spectrum, by frozen waves, found no imaginary mode at its own wavevectors.", "The remaining notes are on the crystal's structure and ground state.", "Learned potentials relaxed some other structures of this formula and put them higher, and DFT didn't calculate them, so one may still be lower."]}, "run_times": {"this_property": ["Drawing of randomly displaced supercells: 2 s on 4 vCPUs (AMD EPYC).", "r²SCAN single point, 74 runs: from 9 s (80 atoms, 4 k-points) to 38 s (100 atoms, 2×2×2 k-mesh) on 16 vCPUs (AMD EPYC), summing to 19 min.", "r²SCAN DFPT permittivity and Born charges with their ground state (20 atoms, 36 k-points, further k-points of its own for the field's response): 23 s on 16 vCPUs (AMD EPYC).", "phono3py and FourPhonon, phonon Boltzmann transport with three-phonon scattering and randomly sampled four-phonon processes, after a fit of force constants to given forces (20 atoms, 315 three-phonon q-points): 4.4 min on 16 vCPUs (AMD EPYC).", "Together these used 6.4 vCPU-hours."]}}